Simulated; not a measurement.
{"formula": "UO2(SeO4)", "space_group": "P2_1/c", "property": "elastic stiffness", "method": {"name": "r²SCAN, from the stresses under strains of about 1% with the atoms relaxed, at 0 K", "program": "dft", "known_error": "In our tests of r²SCAN on semiconductors and insulators without moments, the bulk modulus was typically 6% from the measured one (167 crystals), and the shear modulus 4%, mostly too high (57)."}, "notes": ["The constants are the independent ones, in Voigt's notation, with x along a and y in the plane of a and b.", "The first three moduli are a polycrystal's, as Hill's means of Reuss's and Voigt's bounds, and they give the sound speeds and the Debye temperature. The hydrostatic bulk modulus is a single crystal's, in the limit of zero pressure. The minimum conductivity is Cahill's estimate of what vibrations alone would carry in the same solid fully disordered, at high temperature, and isn't the crystal's.", "An elastically stable crystal can still have unstable vibrations.", "The values leave out spin–orbit coupling.", "The remaining notes are on the crystal's structure and ground state.", "Where empty 5f levels set the gap, that in r²SCAN can be far narrower than a hybrid functional's, and we haven't tested it against measurement.", "With spin–orbit coupling a gap in r²SCAN is usually too narrow, so it needn't be nearer the real one than the gap without."], "caution": "Some of these results are doubtful; see the notes after them.", "values": {"bulk_modulus_GPa": 20.8, "shear_modulus_GPa": 20.9, "young_modulus_GPa": 47.0, "poisson_ratio": 0.12, "elastically_stable": true, "elastic_constants_GPa": {"C11": 85.8, "C12": 2.2, "C13": 6.6, "C22": 22.2, "C23": 12.0, "C33": 67.7, "C44": 30.7, "C55": 30.3, "C66": 10.2, "C15": -4.5, "C25": 2.1, "C35": -8.5, "C46": -2.2}, "density_g_per_cm3": 5.45, "hydrostatic_bulk_modulus_GPa": 17.5, "bulk_modulus_bounds_GPa": [17.5, 24.1], "shear_modulus_bounds_GPa": [17.2, 24.6], "universal_anisotropy_index": 2.5, "bulk_over_shear_modulus": 1.0, "young_moduli_along_x_y_z_GPa": [84.6, 19.6, 57.9], "linear_compressibilities_along_x_y_z_per_TPa": [10.1, 40.4, 6.7], "longitudinal_sound_speed_km_per_s": 2.99, "transverse_sound_speed_km_per_s": 1.96, "mean_sound_speed_km_per_s": 2.14, "debye_temperature_K": 255, "minimum_lattice_thermal_conductivity_W_per_m_K": 0.61}, "structure": {"cell": {"a": 6.921, "b": 5.604, "c": 13.374, "beta": 104.11}, "sites": [["U", "4e", 0.1641, 0.2098, 0.3508], ["Se", "4e", 0.2972, 0.5505, 0.6121], ["O", "4e", 0.0745, 0.015, 0.7827], ["O", "4e", 0.1554, 0.7147, 0.1148], ["O", "4e", 0.1978, 0.1209, 0.0142], ["O", "4e", 0.2334, 0.5676, 0.91], ["O", "4e", 0.3235, 0.1062, 0.2183], ["O", "4e", 0.4847, 0.1413, 0.8988]], "relaxed_in": "r²SCAN", "starting_structure": "a calculated one from the Materials Project"}, "ground_state": {"method": "r²SCAN", "program": "dft", "energy_above_hull_meV_per_atom": 0, "magnetic_order": "none"}, "notes_on_the_results": {"notes": ["The crystal is so anisotropic that its polycrystal's moduli are only a rough guide.", "The remaining notes are on the crystal's structure and ground state.", "The ground state's band edges weren't searched for again with spin–orbit coupling, so its gap with that may be too wide."]}, "run_times": {"this_property": ["r²SCAN relaxation in a fixed cell for the elastic constants, 9 runs (32 atoms, 50 k-points): from 13 s (1 step) to 66 s (7 steps) on 16 vCPUs, summing to 7.0 min."]}}